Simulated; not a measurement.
{"formula": "CaYIn", "space_group": "P6_3/mmc", "property": "orbital make-up of the electronic states", "method": {"name": "r²SCAN, with Löwdin's projections of the states", "program": "our DFT code", "known_error": "In our tests on 61 crystals, our DFT code and VASP agreed within 0.05 eV on a centre and 1 point on a share nine times in ten, but another choice of orbitals often changes a share by 10 to 60% of itself, and typically moves a centre by 0.1 eV, or by 0.3 for an early metal's d and 0.7 for a metal's p."}, "notes": ["Our DFT code projects the states on free atoms' orbitals, made orthogonal by Löwdin's method, and our own script averages over energy, so counts and shares are approximate.", "A shell's centre is the mean energy of the middle 80% of its filled states, over all its element's atoms, and its marks are the means around their 10% and 90% points. Its count includes its share of the bonds, so a formally empty shell has one too.", "Energies are from the Fermi level, and states are counted down to −17 eV. A shell may have gaps between its marks, so its centre is a mean and needn't be a level. Weight in a distant band can pull a mark far out, and the centre too.", "Densities of states are of both spins, and are converged to about 5%, except beside narrow peaks and in dips. Those at the Fermi level are averaged over about 0.1 eV, so beside a steep edge they take in its tail.", "The rest of the states lies in shells that aren't named, such as most elements' outer s, or in no orbital, as between the atoms. Most metals' empty p shells aren't projected on, so their neighbours' counts and shares take in part of that weight.", "The empty d shell of Ca is projected on for the shares, and not for the counts.", "The d shells of Ca and Y are wide enough to take in part of the neighbours' states, so their weight in the filled states and at the Fermi level can be too high.", "These states are calculated without spin–orbit coupling, which would split In 5p."], "structure": {"cell": {"a": 5.407, "c": 6.909}, "sites": [["Ca", "2a", 0, 0, 0], ["Y", "2c", "1/3", "2/3", 0.25], ["In", "2d", "1/3", "2/3", 0.75]], "relaxed_in": "r²SCAN", "starting_structure": "a calculated one from the Open Quantum Materials Database"}, "values": {"filled_shells": {"Y 4d": {"electrons_per_atom": 2.1, "centre_eV": -1.46, "lower_mark_eV": -4.5, "upper_mark_eV": -0.5}, "In 5s": {"electrons_per_atom": 1.3, "centre_eV": -5.56, "lower_mark_eV": -6.3, "upper_mark_eV": -4.1}, "In 5p": {"electrons_per_atom": 3.1, "centre_eV": -1.47, "lower_mark_eV": -2.8, "upper_mark_eV": -0.6}}, "states_at_the_fermi_level_per_eV_per_atom": 0.15, "mean_states_per_eV_per_atom_in_ranges_from_the_fermi_level": {"−1.5 to 0 eV": 0.81, "−0.3 to 0 eV": 0.18, "0 to 0.3 eV": 0.2, "0 to 1.5 eV": 0.89}, "shares_at_the_fermi_level_percent": {"Y 4d": 44, "Ca 3d": 28, "In 5p": 19, "the rest": 10}, "states_at_the_fermi_level_per_eV_per_atom_of_its_element": {"Ca 3d": 0.12, "Y 4d": 0.2, "In 5s": 0.002, "In 5p": 0.083}}, "ground_state": {"method": "r²SCAN", "program": "our DFT code", "energy_above_hull_meV_per_atom": 0, "magnetic_order": "none"}, "notes_on_the_results": {"notes": ["Within 1.5 eV of the Fermi level the density of states, per eV and atom and averaged over about 0.1 eV, is highest (1.77) at +1.00 eV. It stays above half of that from +0.53 to +1.33 eV. Within 1.5 eV of the Fermi level it is lowest (0.14) at −0.05 eV."]}, "run_times": {"this_property": ["Our DFT code, r²SCAN single point with density of states, 2 runs (6 atoms, 320 k-points, 1,960-point k-mesh for the density of states): 25 s each on 4 vCPUs (AMD EPYC).", "Of these, the runs added for the analysis of the shells (methods run: r²SCAN) used 1.7 vCPU-minutes.", "Of these, the runs added for the analysis of the Fermi level (methods run: r²SCAN) used 1.7 vCPU-minutes.", "A calculation may also rest on runs that weren't added for it."]}}